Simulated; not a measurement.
{"formula": "Ca2Ir2Ge", "space_group": "C2/c", "property": "optical response and colour of a metal", "method": {"name": "r²SCAN", "program": "dft", "known_error": "In our tests on 21 metals, its reflectance near 633 nm missed the measured one by 4 percentage points in the median, but by 19 to 28 in copper, TiN and AuAl₂, and in an earlier test by 38 in VN."}, "notes": ["The spectrum is that of independent particles, without local fields or spin–orbit coupling. The free electrons' damping isn't calculated, but taken as 0.1 eV. The transitions between bands are smeared by 0.1 eV, and their lifetimes, which would smooth peaks and dips, are left out.", "A reflectance is a flat surface's at normal incidence, and the colour is that of its mirror reflection in daylight. They and ε are means over polarisations. The film is free-standing and has that mean ε, and the sunlight is AM1.5G. The sphere is far smaller than the wavelength, and a value for a range is a mean over photon energy. The dip is the lowest clear local minimum from 390 to 750 nm, and its place is only rough.", "The lowest plasmon is taken as the first energy at which ε₁ rises through zero with an ε₂ under 2, or under 5 if that zero is sharp. The strongest peak of energy loss can lie far higher. Over 8 eV ε₁ often grazes zero, so the plasmon can be many eV wide, and another zero could have counted. Its energy hasn't been tested against measurement."], "structure": {"cell": {"a": 9.733, "b": 5.771, "c": 7.54, "beta": 101.5}, "sites": [["Ca", "8f", 0.1459, 0.1376, 0.1415], ["Ir", "8f", 0.1369, 0.3509, 0.5104], ["Ge", "4e", 0, 0.5815, 0.25]], "relaxed_in": "r²SCAN", "starting_structure": "a calculated one from the Open Quantum Materials Database"}, "values": {"unscreened_plasma_energy_of_free_electrons_eV": 2.12, "least_unscreened_plasma_energy_over_polarisations_eV": 1.17, "polarisation_of_plasmon_and_onset": "in the direction in which the crystal conducts best", "lowest_plasmon_eV": 13.44, "interband_onset_eV": null, "reflectance_percent": {"450 nm": 43, "550 nm": 43, "633 nm": 40, "650 nm": 40}, "permittivity_at_633_nm": {"ε1": 6.7, "ε2": 13}, "dip_in_reflectance": {"wavelength_nm": 630, "reflectance_percent": 40}, "interband_ε2": {"0.5 eV": 26, "0.75 eV": 25, "1 eV": 27, "1.25 eV": 21, "1.5 eV": 17, "2 eV": 13, "3 eV": 12, "5 eV": 6.6}, "colour_CIELAB": {"L*": 71, "a*": -3, "b*": -1, "C*": 3}, "sunlight_absorbed_by_an_opaque_piece_percent": 54, "daylight_through_a_10_nm_film_percent": 30, "width_of_hyperbolic_range_eV": 0.0, "absorption_of_a_small_sphere_in_water_um2_per_um3": {"400 to 700 nm": 13, "700 to 1350 nm": 6.2}, "mean_interband_ε2_from_800_to_2500_nm": 23}, "ground_state": {"method": "r²SCAN", "program": "dft", "energy_above_hull_meV_per_atom": 0, "magnetic_order": "none"}, "notes_on_the_results": {"notes": ["The free electrons' plasma energy is 2.12 eV (3.1 at 8° from c, 1.7 along b and 1.2 nearly perpendicular to the bc plane). The plasmon is given for light polarised in the direction in which the crystal conducts best. That polarisation's ε₁ first rises through zero at 0.61 eV, but with an ε₂ of 27 that is too damped to count as a plasmon. The lowest zero that is sharp, or has little loss, is the plasmon at 13.44 eV.", "Up to 8 eV, the mean ε₂ of the transitions between bands has a local peak of 30 at 0.9 eV. For light polarised in the direction in which the crystal conducts best, the ε₂ of the transitions between bands is already over 1 at 0.3 eV, the lowest energy that is looked at, so no onset is given. A clear window, in which it stays under 1 just above the plasmon, is looked for only where the plasmon lies under 5 eV.", "At 633 nm, by axis, ε is 4.5 + 15i at 4° from a, 5.8 + 7.1i along b and 9.7 + 18i nearly perpendicular to the ab plane. Depending on the polarisation, the reflectance runs from 30 to 50%, a contrast of 20 points.", "The absorption of a small sphere of it in water has no strong, clear peak between 0.5 and 5 eV, but rises to 70 μm² per μm³ by 5 eV. The sphere's plasmon needs ε₁ near −3.5 and a small ε₂.", "From 2.33 eV to 4.06 eV, ε₁ is negative for one polarisation and positive for another, and that is the widest of several such stretches. But to count as hyperbolic it has to be larger in size than ε₂ in both, and no such range is 0.05 eV wide. Within that stretch it comes nearest at 3.68 eV, where ε is −2.7 + 10i at 30° from c and 4.8 + 13i along b."]}, "run_times": {"this_property": ["r²SCAN single point with independent-particle optics (10 atoms, 300 k-points, 150-point k-mesh for the optics, 169 bands, k·p interpolation between the k-points): 54 s on 16 vCPUs (AMD EPYC)."]}}